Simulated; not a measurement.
{"material": "amorphous SiO₂/largely crystalline HfO₂ with an oxide layer of 50% Tc and 50% Yb", "family": "dipole layers between amorphous silica and largely crystalline hafnia", "design": {"dopant": "Tc", "codopant": "Yb", "share": 50}, "added_cations_1e14_per_cm2": {"Tc": 3.63, "Yb": 3.63}, "method": "Learned potentials made this structure. NEP89 quenched the two films, and PET-MAD relaxed them, and then, with every mass set to 25 u, melted the middle of the stack at 5000 K, held it at 3200 K for 4.5 ps, cooled it to 1400 K in 9 ps and then to 100 K, and relaxed it. r²SCAN in VASP at 420 eV (PAW, Γ point, dipole correction) then relaxed it for up to 12 steps, towards 0.12 eV/Å. Atoms tagged 0 stayed where the potentials put them, and those tagged 2 moved as one body. A threshold shift is the vacuum step of a blank, which is the same stack with a layer of HfO₂, less this stack's. The learned potential is poor for open 4f shells, so it melted Lu in place of Yb, and only the DFT relaxation tells the two apart. There Yb is trivalent, with its 4f electrons held in the core, so their levels are left out of the gap. In trials with Tc alone, no chain of bonds joined the silica to the hafnia in 8 of 11 cells. The shift of such a cell is that of two separate faces with the oxide between them, and not of a bonded gate stack. Our DFT code has no PAW file of Eu, Gd or Yb with 4f in the core, so VASP calculated these cells. The undoped ones are our DFT code's.", "check_against_measurements": "This method missed its check: for six elements, differences between mean shifts were 0.32 V off, where 0.25 was allowed and predicting no change gives 0.44. That supports a large change's direction, and not its size. The other quantities are unchecked. No measured shift was compared for Tc. No measured shift was compared for Yb.", "limits": "There is no silicon channel, gate metal or fixed charge, and the layer was put at the interface by hand. The potentials have no explicit long-range electrostatics. PET-MAD's energies favour large dipoles more than r²SCAN's do, so it probably exaggerates differences between layers. The slab's free faces can set its gap. The melt's height is fixed by an assumed volume for each oxide, which the added thickness mostly repeats.", "note": "This is one small glass. Its step scatters from glass to glass by 0.6 to 1.2 V, depending on the layer, so only the mean of many is a prediction. A state's shares are of its weight inside VASP's PAW spheres, and another division would give other shares.", "zero_of_the_shifts": "The blank only adds HfO₂ to HfO₂, which should shift nothing, yet its vacuum step lies 0.26 ± 0.05 V from that of the stack with no layer, for an unknown cause. So the zero of these shifts is unsure by about that much, and those from the blank were mostly more negative than the measured ones.", "r2SCAN": {"vacuum_step_hafnia_less_silica_eV": -1.962, "slab_gap_eV": 1.412, "highest_filled_state_shares": {"Si": 0.0, "O": 0.88, "Hf": 0.0, "Tc": 0.0, "Yb": 0.12}, "lowest_empty_state_shares": {"Si": 0.0, "O": 0.37, "Hf": 0.0, "Tc": 0.59, "Yb": 0.04}, "threshold_shift_V": -0.06, "largest_force_left_eV_per_angstrom": 0.288, "dopants": {"Tc": {"effective_coordination_number": 3.87, "oxygen_bond_angstrom": 1.71, "share_of_its_oxygens_on_Si": 0.12, "share_of_its_oxygens_on_Hf": 0.12}, "Yb": {"effective_coordination_number": 4.95, "oxygen_bond_angstrom": 2.157, "share_of_its_oxygens_on_Si": 0.36, "share_of_its_oxygens_on_Hf": 0.36}}, "Si_O_Si_bridges": 43, "oxygens_on_one_Si": 10, "O_O_bonds": 0}, "structure_from_the_learned_potentials": {"cell_angstrom": [10.5, 10.5, 31.0], "elements": "Si O Si O Si O Si Si O O O Si O Si O O O Si O O O O Si O Si O O O O Si O O O O O O Si Si Si Si Si O O O O O Si O O O O O O O O O Si O O O Si Si O O O Si O Si O O Si Si O O Hf Hf O O Hf O Hf O O O O Hf Hf O Hf O Hf O O Hf O O O O O Hf O Hf O O O O Hf O O O O Hf O O Hf O O Hf Hf O O Hf O Hf Hf O Hf O O O Hf O O O Hf O O O O O O Hf Hf O O O Tc Tc O O O O Yb Yb O O Yb O O Tc Yb O O O O O O O Tc O O O", "tags": "0101000011111101111111011001100100101110100001111000001000010100110100101212211221211221122211122111212111112212111122111222121212212212221212221111111111111111111111111111", "positions_angstrom": [[3.743, 9.258, 7.388], [5.624, 3.094, 11.082], [0.996, 9.025, 6.547], [3.762, 1.244, 10.746], [5.669, 6.847, 7.554], [3.729, 0.395, 7.602], [1.188, 6.043, 6.227], [9.689, 3.949, 5.996], [7.678, 9.675, 12.59], [5.058, 1.366, 18.227], [0.238, 3.526, 12.11], [8.738, 1.262, 9.44], [2.05, 8.385, 12.827], [1.312, 3.51, 10.808], [6.398, 7.084, 8.98], [5.57, 8.091, 12.193], [5.685, 4.989, 12.85], [9.584, 4.891, 16.831], [0.495, 4.515, 9.864], [8.983, 0.027, 10.468], [8.383, 5.988, 16.84], [2.731, 6.059, 12.092], [3.985, 4.706, 6.349], [9.058, 1.472, 12.64], [2.243, 0.812, 11.064], [5.349, 4.508, 5.423], [6.988, 3.467, 7.257], [8.874, 2.63, 10.318], [2.05, 0.581, 12.68], [10.188, 5.199, 8.662], [9.614, 4.097, 7.623], [10.278, 9.689, 12.758], [8.946, 6.193, 8.946], [3.477, 3.138, 6.587], [1.299, 7.478, 10.346], [4.702, 2.614, 8.669], [6.566, 4.264, 11.746], [7.158, 8.131, 12.376], [4.274, 2.72, 10.265], [4.295, 1.884, 7.284], [9.23, 2.894, 11.894], [2.595, 9.152, 6.239], [4.532, 5.652, 7.599], [8.241, 4.316, 5.291], [0.747, 9.041, 8.158], [1.216, 1.916, 10.47], [1.503, 7.054, 11.926], [7.95, 7.609, 11.01], [0.118, 6.576, 12.536], [8.18, 1.117, 6.252], [0.695, 7.567, 5.88], [9.844, 1.242, 8.262], [0.072, 10.287, 6.059], [0.232, 5.026, 5.41], [1.754, 9.96, 10.406], [2.716, 5.594, 5.824], [6.854, 4.629, 6.105], [5.634, 1.477, 6.472], [7.288, 1.22, 8.663], [8.041, 3.872, 12.47], [9.772, 1.103, 6.61], [8.987, 10.445, 12.101], [5.046, 8.304, 7.052], [3.22, 8.6, 8.781], [7.059, 5.157, 10.499], [7.627, 6.526, 9.868], [6.85, 6.189, 6.615], [1.728, 8.708, 9.411], [0.929, 5.877, 7.838], [10.278, 2.436, 5.812], [1.311, 9.758, 13.239], [7.044, 1.832, 7.167], [9.534, 1.442, 22.035], [3.097, 3.139, 23.697], [5.598, 1.255, 20.47], [1.848, 6.631, 25.283], [5.951, 4.886, 25.707], [4.115, 10.179, 19.99], [2.902, 10.158, 21.65], [0.702, 4.882, 25.709], [1.849, 3.133, 25.283], [6.672, 9.871, 20.478], [8.346, 3.133, 23.697], [6.612, 7.017, 20.576], [7.057, 2.463, 19.706], [9.76, 8.381, 24.179], [7.098, 3.134, 25.284], [10.095, 4.726, 15.347], [2.651, 6.775, 21.512], [0.704, 8.382, 25.703], [4.511, 8.385, 24.179], [5.625, 10.135, 23.893], [2.333, 7.235, 15.947], [5.363, 5.097, 20.399], [1.838, 1.356, 21.581], [0.704, 1.384, 25.706], [8.345, 6.636, 23.696], [9.519, 4.84, 22.036], [1.678, 3.309, 19.879], [10.292, 8.196, 19.916], [3.144, 4.887, 25.655], [8.158, 6.345, 21.687], [0.374, 6.63, 23.893], [10.136, 1.094, 17.842], [6.452, 5.076, 18.679], [4.205, 8.401, 22.016], [8.345, 10.271, 21.585], [4.036, 6.66, 20.019], [0.376, 3.134, 23.893], [3.095, 10.133, 23.695], [1.607, 8.677, 21.355], [9.761, 4.882, 24.18], [9.831, 10.165, 20.228], [1.2, 6.701, 19.98], [0.335, 4.816, 20.088], [2.109, 0.812, 18.694], [8.395, 1.387, 25.655], [1.847, 10.132, 25.28], [2.902, 3.22, 21.506], [4.528, 3.227, 20.194], [7.019, 1.381, 21.937], [9.761, 1.384, 24.179], [5.953, 1.384, 25.708], [7.097, 6.634, 25.282], [8.19, 3.025, 21.487], [3.146, 8.384, 25.654], [5.24, 8.434, 19.968], [3.145, 1.385, 25.648], [5.986, 8.048, 18.215], [8.392, 4.885, 25.652], [4.511, 4.885, 24.18], [4.199, 4.97, 22.087], [8.396, 8.384, 25.655], [8.345, 10.135, 23.698], [7.597, 6.922, 18.411], [5.625, 3.134, 23.894], [3.096, 6.634, 23.696], [5.954, 8.386, 25.706], [0.114, 4.942, 18.038], [0.372, 10.133, 23.893], [9.118, 6.312, 19.931], [4.513, 1.384, 24.177], [7.099, 10.134, 25.284], [5.624, 6.636, 23.892], [10.216, 7.71, 15.48], [8.939, 8.348, 18.505], [3.475, 0.677, 17.657], [9.069, 1.716, 16.672], [3.722, 3.567, 14.41], [4.312, 1.376, 22.057], [7.623, 7.211, 13.613], [4.692, 6.065, 15.192], [0.37, 1.55, 20.05], [6.4, 3.173, 17.811], [9.763, 1.533, 15.172], [3.59, 9.568, 17.143], [9.316, 6.13, 13.987], [3.086, 1.552, 16.287], [7.528, 0.998, 16.767], [4.776, 4.352, 15.442], [4.46, 6.62, 13.031], [6.37, 3.656, 15.505], [2.96, 3.703, 10.628], [9.157, 8.261, 21.84], [1.415, 9.804, 14.929], [9.537, 3.204, 20.024], [8.649, 3.43, 17.136], [6.936, 4.674, 21.62], [1.154, 8.406, 16.093], [0.929, 8.791, 17.746], [1.728, 4.952, 21.73], [4.322, 4.013, 17.075]]}, "structure_after_r2SCAN": {"cell_angstrom": [10.5, 10.5, 31.0], "elements": "Si O Si O Si O Si Si O O O Si O Si O O O Si O O O O Si O Si O O O O Si O O O O O O Si Si Si Si Si O O O O O Si O O O O O O O O O Si O O O Si Si O O O Si O Si O O Si Si O O Hf Hf O O Hf O Hf O O O O Hf Hf O Hf O Hf O O Hf O O O O O Hf O Hf O O O O Hf O O O O Hf O O Hf O O Hf Hf O O Hf O Hf Hf O Hf O O O Hf O O O Hf O O O O O O Hf Hf O O O Tc Tc O O O O Yb Yb O O Yb O O Tc Yb O O O O O O O Tc O O O", "tags": "0101000011111101111111011001100100101110100001111000001000010100110100101212211221211221122211122111212111112212111122111222121212212212221212221111111111111111111111111111", "positions_angstrom": [[3.743, 9.258, 7.388], [5.616, 3.079, 11.063], [0.996, 9.025, 6.547], [3.753, 1.239, 10.804], [5.669, 6.847, 7.554], [3.729, 0.395, 7.602], [1.188, 6.043, 6.227], [9.689, 3.949, 5.996], [7.683, 9.67, 12.61], [4.486, 1.16, 18.076], [0.154, 3.626, 12.13], [8.731, 1.259, 9.429], [2.064, 8.247, 12.796], [1.304, 3.525, 10.855], [6.398, 7.084, 8.98], [5.565, 8.103, 12.191], [5.623, 5.01, 12.795], [9.098, 4.617, 16.667], [0.488, 4.471, 9.85], [8.954, 0.022, 10.451], [7.845, 5.634, 16.729], [2.641, 5.921, 11.99], [3.985, 4.706, 6.349], [9.088, 1.454, 12.621], [2.255, 0.767, 11.174], [5.349, 4.508, 5.423], [6.988, 3.467, 7.257], [8.853, 2.63, 10.311], [2.113, 0.412, 12.776], [10.188, 5.199, 8.662], [9.614, 4.097, 7.623], [10.299, 9.632, 12.634], [8.946, 6.193, 8.946], [3.477, 3.138, 6.587], [1.264, 7.479, 10.32], [4.702, 2.614, 8.669], [6.516, 4.266, 11.713], [7.157, 8.128, 12.374], [4.257, 2.696, 10.257], [4.295, 1.884, 7.284], [9.209, 2.875, 11.877], [2.595, 9.152, 6.239], [4.532, 5.652, 7.599], [8.241, 4.316, 5.291], [0.747, 9.041, 8.158], [1.187, 1.899, 10.711], [1.444, 6.967, 11.869], [7.95, 7.619, 11.0], [0.06, 6.543, 12.505], [8.18, 1.117, 6.252], [0.695, 7.567, 5.88], [9.844, 1.242, 8.262], [0.072, 10.287, 6.059], [0.232, 5.026, 5.41], [1.765, 9.974, 10.402], [2.716, 5.594, 5.824], [6.854, 4.629, 6.105], [5.634, 1.477, 6.472], [7.288, 1.22, 8.663], [8.006, 3.868, 12.464], [9.772, 1.103, 6.61], [8.991, 10.418, 12.078], [5.046, 8.304, 7.052], [3.22, 8.6, 8.781], [7.078, 5.165, 10.506], [7.631, 6.538, 9.857], [6.85, 6.189, 6.615], [1.726, 8.72, 9.411], [0.929, 5.877, 7.838], [10.278, 2.436, 5.812], [1.284, 9.599, 13.243], [7.044, 1.832, 7.167], [8.951, 1.201, 21.84], [2.487, 2.904, 23.495], [5.04, 1.009, 20.295], [1.238, 6.396, 25.081], [5.341, 4.651, 25.505], [3.563, 9.944, 19.786], [2.346, 9.91, 21.451], [0.092, 4.647, 25.508], [1.239, 2.899, 25.081], [6.101, 9.625, 20.307], [7.736, 2.898, 23.496], [6.043, 6.78, 20.389], [6.489, 2.23, 19.521], [9.15, 8.147, 23.977], [6.488, 2.899, 25.082], [9.699, 4.513, 15.21], [2.084, 6.532, 21.32], [0.094, 8.147, 25.502], [3.901, 8.151, 23.977], [5.016, 9.9, 23.692], [1.935, 6.877, 15.963], [4.793, 4.868, 20.226], [1.281, 1.098, 21.393], [0.094, 1.149, 25.504], [7.735, 6.402, 23.495], [8.937, 4.611, 21.851], [1.105, 3.059, 19.722], [9.724, 7.949, 19.7], [2.535, 4.652, 25.453], [7.587, 6.113, 21.49], [-0.236, 6.395, 23.692], [9.519, 0.725, 17.754], [5.852, 4.827, 18.495], [3.632, 8.173, 21.826], [7.773, 10.023, 21.394], [3.473, 6.432, 19.84], [-0.234, 2.899, 23.691], [2.485, 9.898, 23.494], [1.06, 8.441, 21.145], [9.151, 4.647, 23.978], [9.262, 9.901, 20.056], [0.618, 6.448, 19.832], [-0.231, 4.569, 19.939], [1.552, 0.604, 18.528], [7.786, 1.152, 25.453], [1.237, 9.897, 25.078], [2.336, 2.973, 21.315], [3.965, 2.997, 20.026], [6.448, 1.145, 21.744], [9.151, 1.15, 23.978], [5.343, 1.149, 25.507], [6.487, 6.4, 25.08], [7.608, 2.788, 21.298], [2.536, 8.149, 25.452], [4.682, 8.188, 19.762], [2.535, 1.151, 25.446], [5.444, 7.79, 18.036], [7.782, 4.65, 25.45], [3.901, 4.65, 23.978], [3.621, 4.746, 21.894], [7.786, 8.15, 25.453], [7.735, 9.901, 23.496], [7.048, 6.649, 18.232], [5.015, 2.9, 23.693], [2.486, 6.4, 23.495], [5.344, 8.152, 25.504], [-0.41, 4.67, 17.902], [-0.238, 9.898, 23.692], [8.545, 6.064, 19.741], [3.903, 1.149, 23.976], [6.489, 9.899, 25.082], [5.014, 6.401, 23.69], [9.893, 7.412, 15.4], [8.392, 8.079, 18.28], [2.927, 0.428, 17.515], [8.467, 1.324, 16.572], [3.474, 3.353, 13.986], [3.744, 1.131, 21.863], [7.632, 7.154, 13.56], [4.317, 5.834, 15.014], [-0.206, 1.298, 19.892], [5.852, 2.935, 17.632], [9.093, 0.876, 15.098], [3.052, 9.305, 17.051], [9.094, 5.719, 13.615], [2.572, 1.254, 16.114], [6.877, 0.749, 16.766], [4.403, 4.106, 15.152], [4.347, 6.648, 12.948], [5.992, 3.427, 15.329], [2.939, 3.673, 10.57], [8.565, 8.023, 21.655], [1.176, 9.488, 14.915], [8.97, 2.962, 19.856], [8.212, 3.085, 16.888], [6.376, 4.441, 21.411], [0.794, 8.082, 16.051], [0.474, 8.48, 17.694], [1.168, 4.708, 21.55], [3.824, 3.686, 16.719]]}, "run_times": ["melt and quench of 2 cells with the learned potential PET-MAD, 64 runs (172 atoms): 3,918 to 6,129 s each on 4 vCPUs (AMD EPYC).", "r²SCAN relaxation in VASP, 125 runs (172 atoms): 1,512 to 23,569 s each on 16 vCPUs (AMD EPYC, Intel Xeon).", "HSE06 single point in VASP, 4 runs (172 atoms): 1,584 to 2,868 s each on 16 vCPUs (AMD EPYC).", "r²SCAN relaxation in VASP, with no result as it passed its time limit, 2 runs: 24,004 s each on 16 vCPUs (AMD EPYC)."]}